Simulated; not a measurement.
{"formula": "Gd(SH)2Cl", "space_group": "P2_1/m", "property": "Mössbauer parameters", "of": {"nucleus": "155Gd"}, "method": {"name": "r²SCAN+rVV10", "program": "dft", "known_error": "In our tests its isomer shifts missed 17 measured ones by 0.02 mm/s on average, of a range of 0.7."}, "notes": ["The parameters are for atoms at rest. Velocities are for the γ ray of 86.5 keV. The coupling is eQVzz, for the ground level's tabulated quadrupole moment Q of +1270 mb (Stone, IAEA, INDC(NDS)-0833, 2021).", "The isomer shift is against a source in SmPd₃, from the density at the nucleus by a straight line that is fitted to the measured shifts of 17 sites. Thirteen of those sites are in closely related silicides, and none is in an oxide. In our tests on three metals, Vzz was 0.4 to 1.6 times the measured one.", "Spin–orbit coupling is left out, which can move the gradients at and beside Gd. In our tests it moved some heavy elements' by next to nothing, and Bi's in Bi₂Se₃ by over half.", "The gradients are those of the magnetic state, whose order, uneven filling of the orbitals or slight distortion can give a site a gradient or an asymmetry that the structure's symmetry forbids.", "Where the asymmetry is near 1, the signs and Vzz's axis say little.", "The remaining notes are on the crystal's structure and ground state.", "The gap in r²SCAN+rVV10 is typically 20 to 30% too narrow, by our tests.", "r²SCAN+rVV10 can choose the wrong magnetic order, or give one to a crystal that really has none."], "caution": "The crystal's structure or ground state is in some doubt; see the notes after the results.", "structure": {"cell": {"a": 7.546, "b": 4.189, "c": 7.71, "beta": 120.81}, "sites": [["Gd", "2e", 0.1706, 0.25, 0.3359], ["H", "2e", 0.2683, 0.25, 0.8985], ["H", "2e", 0.6271, 0.25, 0.2289], ["S", "2e", 0.101, 0.25, 0.9171], ["S", "2e", 0.8146, 0.25, 0.3973], ["Cl", "2e", 0.5848, 0.25, 0.6924]], "relaxed_in": "r²SCAN+rVV10", "starting_structure": "a calculated one, made by putting other elements into a structure from the Materials Project or the Crystallography Open Database and relaxing it with the learned potential PET-OMat"}, "values": {"sites": {"Gd": {"isomer_shift_mm_per_s": 0.62, "quadrupole_coupling_mm_per_s": 1.75, "Vzz_1e21_V_per_m2": 3.98, "asymmetry": 0.9, "Vzz_axis": "along a (towards a neighbouring S)"}}}, "ground_state": {"method": "r²SCAN+rVV10", "program": "dft", "energy_above_hull_meV_per_atom": 0, "magnetic_order": "ferromagnetic", "kind_of_order_is_decided_in_this_method": false}, "notes_on_the_results": {"notes": ["No hyperfine field is given, since in our tests at Eu and Gd its contact part was 3 to 8 times the whole measured field.", "The remaining notes are on the crystal's structure and ground state.", "The crystal's strongest bonds, judged by their lengths, formed layers before its relaxation, and now form a three-dimensional network.", "The magnetic order is undecided, since the lowest states are too close to rank with confidence."]}, "run_times": {"this_property": ["r²SCAN+rVV10 single point with electric field gradients (12 atoms, 200 k-points, spin-polarised): 40 s on 16 vCPUs (Intel Xeon)."]}}